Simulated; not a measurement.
{"formula": "HfCoSb", "space_group": "F-43m", "property": "relaxed structure and ground state", "method": {"name": "r²SCANh", "program": "dft", "in_general": "The crystal is relaxed with density functional theory in a plane-wave PAW code, using r²SCANh, a hybrid of r²SCAN with a tenth of exact exchange, with spin. DFT starts from a learned potential's guess (PET-MAD or PET-OMat) where that lies near the starting structure, and from the starting structure too where the guess goes far. A few collinear magnetic orders are tried wherever a moment survives, and the relaxation keeps the starting symmetry unless such an order lowers it. All this is at 0 K, for perfectly ordered crystals, without zero-point energy, spin–orbit coupling, a Hubbard U or long-range dispersion forces. Here r²SCAN relaxes each crystal first and searches its magnetic orders. r²SCANh then relaxes it again on a coarser k-mesh, and its energy is corrected to the usual mesh by the change that r²SCAN shows between the two. That leaves an error of about 2 meV per atom in an insulator, and up to 20 in a metal. Where both functionals give a crystal no moments and a gap of over 0.15 eV, and r²SCAN shows that the coarser mesh displaces its structure, that is corrected in the same way.", "caveats": ["The hcp Co that was compared keeps the crystal's symmetry. In our tests in HSE06, a state of its d orbitals with lower symmetry lay up to 0.11 eV per atom below that, though still above fcc Co."]}, "notes": ["The hcp Co that was compared keeps the crystal's symmetry. In our tests in HSE06, a state of its d orbitals with lower symmetry lay up to 0.11 eV per atom below that, though still above fcc Co."], "structure": {"cell": {"a": 6.01}, "sites": [["Hf", "4a", 0, 0, 0], ["Co", "4c", 0.25, 0.25, 0.25], ["Sb", "4b", 0.5, 0.5, 0.5]], "relaxed_in": "r²SCANh", "starting_structure": "a calculated one from the Open Quantum Materials Database", "before_relaxation": {"space_group": "F-43m", "cell": {"a": 6.026}, "sites": [["Hf", "4a", 0, 0, 0], ["Co", "4c", 0.25, 0.25, 0.25], ["Sb", "4b", 0.5, 0.5, 0.5]]}}, "values": {"volume_Å3_per_atom": 18.09, "density_g_per_cm3": 10.99, "formation_energy_eV_per_atom": -0.656, "band_gap_eV": 1.71, "least_direct_gap_eV": 2.64, "magnetic_order": "none"}, "notes_on_the_results": {"notes": ["Relaxed HfCoSb: space group F-43m, 3 atoms in the primitive cell, 18.09 Å³ per atom, 10.99 g/cm³", "Neighbours: Hf has 4 Co at 2.60 Å and 6 Sb at 3.00 Å. Co has 4 Sb at 2.60 Å and 4 Hf at 2.60 Å. Sb has 4 Co at 2.60 Å and 6 Hf at 3.00 Å.", "Formation energy: −0.656 eV per atom, from hcp Hf (space group P6_3/mmc), ferromagnetic fcc Co (space group Fm-3m; r²SCANh puts this form 136 meV per atom lower than hcp Co) and rhombohedral Sb (space group R-3m).", "Magnetism: no moments. No lower state with moments came from a search in r²SCAN, or from a start with high spins in r²SCANh.", "r²SCAN had relaxed the crystal to 18.26 Å³ per atom.", "Band gap (r²SCANh): 1.71 eV, indirect, from Γ to X. The least direct gap is 2.64 eV, at a point near k = (0.29, 0, 0). On this structure r²SCAN's gap is 1.31 eV, from L to X, and its least direct gap is 2.07 eV. Here k is in the reciprocal axes of the conventional cell."]}, "run_times": {"this_calculation": ["The learned potential PET-OMat, first guess at the structure, which DFT may not use (3 atoms): 12 s on 4 vCPUs (AMD EPYC).", "r²SCAN single point, 4 runs (3 atoms): from 3 s (5×5×5 k-mesh) to 4 s (864 k-points) on 4 vCPUs (AMD EPYC), summing to 15 s.", "r²SCAN relaxation (3 atoms, 6×6×6 k-mesh, 4 steps): 5 s on 4 vCPUs (AMD EPYC).", "r²SCANh single point, 2 runs (3 atoms, 5×5×5 k-mesh): 5 s and 12 s (spin-polarised) on 16 vCPUs.", "r²SCANh single point (3 atoms, 5×5×5 k-mesh, spin-polarised): 27 s on 16 vCPUs (Intel Xeon).", "r²SCANh relaxation (3 atoms, 5×5×5 k-mesh, 4 steps): 10 s on 16 vCPUs (AMD EPYC).", "r²SCAN single point with band energies, 2 runs (3 atoms, 6×6×6 k-mesh): 4 s (bands at 45 k-points) and 4 s (bands at 23 k-points) on 4 vCPUs (AMD EPYC).", "r²SCANh single point with band energies (3 atoms, 7×7×7 k-mesh, bands at 4 k-points): 12 s on 16 vCPUs (AMD EPYC).", "Together these used 20 vCPU-minutes."]}}